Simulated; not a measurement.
{"formula": "BaCaBiH", "space_group": "P4/nmm", "property": "band gap", "method": {"name": "HSE06, without phonons or spin–orbit coupling, but for the values that name the coupling", "program": "dft", "known_error": "In our tests on 56 compounds of Tl, Pb or Bi, HSE06 without spin–orbit coupling missed the measured gap by 0.5 eV on average, and was usually too wide."}, "notes": ["The change that spin–orbit coupling makes to the gap is from HSE06 made self-consistent with it.", "In our tests on 16 gaps under 4 eV, HSE06 with the coupling was 0.2 eV narrower than measured on average, and it can be 1 eV narrower in an ionic crystal."], "values": {"band_gap_eV": 1.51, "gap_type": "indirect", "valence_top_at": "Γ", "conduction_bottom_at": "M", "least_direct_gap_eV": 1.55, "least_direct_gap_at": "Γ", "band_gap_with_spin_orbit_eV": 1.01, "least_direct_gap_with_spin_orbit_eV": 1.06}, "structure": {"origin_choice": 2, "cell": {"a": 5.023, "c": 9.494}, "sites": [["Ba", "2c", 0.25, 0.25, 0.387], ["Ca", "2a", 0.75, 0.25, 0], ["Bi", "2c", 0.25, 0.25, 0.7946], ["H", "2b", 0.75, 0.25, 0.5]], "relaxed_in": "r²SCAN+rVV10", "starting_structure": "a calculated one from the Alexandria database"}, "ground_state": {"method": "r²SCAN+rVV10", "program": "dft", "energy_above_hull_meV_per_atom": 77, "band_gap_eV": 1.27, "band_gap_with_spin_orbit_eV": 0.81, "magnetic_order": "none"}, "run_times": {"this_property": ["HSE06 single point with band energies, 2 runs (8 atoms, bands at 1 k-point): 9 s (18 k-points) and 12 s (64 k-points) on 16 vCPUs (Intel Xeon).", "HSE06+SOC single point with band energies (8 atoms, 18 k-points, bands at 1 k-point): 31 s on 16 vCPUs (Intel Xeon).", "Together these used 14 vCPU-minutes."]}}